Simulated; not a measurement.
{"formula": "FeNi2", "space_group": "C2/m", "property": "Bader charges", "method": {"name": "r²SCAN, with Bader's analysis of the density", "program": "our DFT code", "known_error": "In our tests on over 100 crystals, our DFT code's and VASP's mean charges of an element differed by 0.01 e in the median, and by about 0.3 e at most, in perchlorates, where our DFT code's match a calculation with all the electrons."}, "notes": ["A Bader charge is not an oxidation state: in a salt it's usually smaller, and in an alloy it also counts how the atoms share the space.", "Our own script averages the atoms' charges, and gives any maximum of the density on a bond between two like atoms of a non-metal or metalloid to those atoms.", "Electrons between the atoms, as in an electride, count as an atom's unless the density has a maximum there.", "The remaining notes are on the crystal's structure and ground state.", "r²SCAN puts the magnetic metals Cr, Fe and Co too low in energy beside many of their compounds, so one that has been made can seem unstable, most of all where that element is among its competing phases.", "r²SCAN can give a metal moments that are too large, or that the real one lacks, and can choose the wrong order."], "values": {"mean_charges_e": {"Fe": 0.35, "Ni": -0.17}, "mean_basin_volumes_Å3": {"Fe": 10.6, "Ni": 11.2}}, "structure": {"cell": {"a": 10.856, "b": 2.502, "c": 5.003, "beta": 103.78}, "sites": [["Fe", "4i", 0.1595, 0, 0.0845], ["Ni", "4i", 0.1698, 0, 0.5911], ["Ni", "4i", 0.4989, 0, 0.2581]], "relaxed_in": "r²SCAN", "starting_structure": "a calculated one from the Alexandria database"}, "ground_state": {"method": "r²SCAN", "program": "our DFT code", "energy_above_hull_meV_per_atom": 62, "magnetic_order": "ferromagnetic"}, "notes_on_the_results": {"notes": ["The remaining notes are on the crystal's structure and ground state.", "Another structure of this formula, one from Alexandria in space group I4_1/amd, lies 47 meV per atom below the crystal."]}, "run_times": {"this_property": ["Our DFT code, r²SCAN single point with Bader charges (6 atoms, 1,440 k-points, spin-polarised): 34 s on 16 vCPUs (AMD EPYC)."]}}